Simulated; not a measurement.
{"film": "amorphous In–Zn oxide (In:Zn = 2:1)", "defect": "one added H", "series": "Added H atoms in amorphous In–Zn oxide (In:Zn = 2:1), from site to site", "method": "Plane-wave PAW DFT in our DFT code, at the one k-point (¼, ¼, ¼) and at the film's own fixed lattice. r²SCAN found the structures, with the middle of a smooth cutoff at 330 eV in the searches and then at 540 eV. HSE06, DD-PBE0 and HISS are single points at those structures, at 510 eV. DD-PBE0 has 1/ε∞ = 0.246 of exact exchange, by the film's calculated ε∞, and HISS is a double range-separated hybrid. An even number of electrons was relaxed without spin, and then tested for a lower magnetic state in r²SCAN, but in the hybrids only at saddles with a narrow gap. \"HSE06, relaxed\" is no single point, but has each structure converged again in HSE06. At each charge DFT relaxed starting structures about the site, and for a full shell that stayed there a learned potential proposed more. The lowest form at the site was taken, which needn't be the lowest in the cell. Where hops were searched, it then settled, step by step, into any lower minimum that it reaches with its electrons kept, either over less than 0.2 eV or, if that minimum is no hop away, by a way no higher than its lowest hop. Values are for the settled form unless they say otherwise. H was searched throughout one sphere, of radius 3.5 Å about an O, so its forms lie at different places. At +1 it's a hydroxyl. At −1 it was searched as H⁻ on metal, and separately as a hydroxyl beside two electrons that metals trap within 4.2 Å of the H, and a level takes the lower of those in each method unless it says otherwise. That second search mostly began by drawing two metals together as the O between them made way. It had no learned potential, hops or settling, so how fast its form arises is unknown, and charge 0 wasn't started from it. A formation energy has the Fermi level at the conduction edge, counts O from ½O₂ and H from ½H₂ at rest, and has Kumagai and Oba's correction for a charge's images. A level (q/q′) is the Fermi level at which those charges tie. Levels are counted from the same method's conduction edge in the perfect cell, with its atoms at rest, so a negative one is in the gap and a positive one in the band. That edge is at Γ, from a 2×2×2 mesh. Electrons that spread over more than a quarter of the atoms are the band's, and give no value. Atoms' shares and charges, lengths and harmonic wavenumbers are r²SCAN's. A free energy adds the ideal gas and three modes for each atom that comes or goes, and no other change in the film's vibrations or edges. To see whether the glass itself had relaxed, each full shell's form was undone, with any missing O put back in the best of up to 25 holes. A form one hop away wasn't, and may include such a gain. It's the end of one of the lowest few hops, and others may end lower. In, Ga and Zn count as bonded to O within 2.65, 2.35 and 2.5 Å, and to H within 2.45, 2.2 and 2.25. A bond to O is broken or made if it passes that by 0.15 Å on both sides. Coordinates are in Å from the O, the vacant site, the H or the middle of two H.", "film's_making": "The film is modelled by 8 cubic, periodic and stoichiometric cells of 168 atoms, with no surface and no hydrogen of their own. A learned potential cooled each from a melt, at 30 K/ps from 1,900 to 700 K, at no pressure. Most compositions were cooled more slowly, but those like this one then tend to crystallise. r²SCAN relaxed the cells to zero pressure, though a cube keeps a shear stress of about 1 GPa, and aged them: it put a vacancy (neutral, and +2) or a proton at each O, or a hydride beside each metal atom, relaxed, undid that and relaxed again, and kept any form that was over 0.04 eV lower with no O–O or metal–metal bond. A wider search can still find lower ones. A sputtered or ALD film isn't made so, and its structure may differ.", "known_errors": "At 34 sites r²SCAN's search was repeated with twice the effort and another seed. Of their 60 forms, 49 kept their energy within 0.05 eV. Seven came out lower, by up to 0.4 eV (about 30% of r²SCAN's gap), and four higher, by up to 0.75. Forms in five compositions were relaxed again in cells eight times as large, in r²SCAN at the lower cutoff and with no new search. Some bare vacancies then gave their electrons to the band, and fell by 0.4 to 1.5 eV (30% of r²SCAN's gap or more), so the small cell can hold forms that a film wouldn't. They were all three neutral ones whose filled level lay within 0.3 eV of the conduction edge, three of 13 from there to 0.7, and seven of nine at +1 within 0.6, but none of 13 deeper forms. With electrons kept at the defect, 39 levels moved by 0.05 eV (root mean square; 4% of that gap), and 81 formation energies by 0.06, but 20 others, in which more than five atoms move over 0.5 Å, by 0.18 (15%). At the same structures, 16 r²SCAN levels differed in VASP by 0.04 eV, and 40 formation energies by 0.07 (root mean squares; 3 and 5% of the gap). From each method's conduction edge, 29 levels lay on average 0.57 eV higher in r²SCAN than in the RPA with G₀W₀'s edge, and 0.40 higher in HSE06 (19 and 14% of G₀W₀'s gap). DD-PBE0's and HISS's differed from the RPA's by 2 and 5% of it (root mean squares), though their gaps are 17% wider. Those tests were made before the hydroxyl was searched at −1. With about twice the starts its energy stayed within 0.05 eV at 17 of 24 sites, fell at six, by up to 0.3 eV (about 25% of r²SCAN's gap), and rose at one, by 0.4. A site then also starts from the whole cell's other minima, which lowered about one in eight, by a median of 0.3 eV and up to 1.2. Others may be missed by as much. In cells eight times as large, 20 forms with two electrons trapped beside one H were relaxed again too. Five of the nine whose filled level lay over r²SCAN's conduction edge or within 0.3 eV of it gave them to the band, but none of 11 deeper ones. With their electrons kept, their levels moved by 0.05 eV (root mean square; 3% of r²SCAN's gap). With the hydroxyl, 13 r²SCAN levels differed in VASP by 0.02 eV (2% of the gap), and 11 lay on average 0.57 eV over the RPA's, HSE06's 0.36 over, DD-PBE0's 0.04 under and HISS's 0.06 over (19, 12, 1 and 2% of G₀W₀'s gap). The correction for images puts its whole charge at the H, which by a model of two point charges lowers its level by about 0.02 eV.", "lab_check": "We found no measured thermodynamic level or formation energy of this defect in an amorphous film, so those and their trends with composition are unchecked. r²SCAN and HSE06 make H a shallow donor in crystalline ZnO, In₂O₃ and β-Ga₂O₃, as H or muonium is observed to be, while DD-PBE0 and HISS put its (+1/−1) level 0.3 eV under β-Ga₂O₃'s conduction edge. In dense amorphous InGaZnO₄ each method makes the lowest H⁺ stabler than the lowest H⁻ up to the conduction edge, in all eight cells, and in HSE06 no neutral atom was stable at any of 58 sites, as measured carriers and muons imply. A hydroxyl beside two trapped electrons, which was searched after that check, is stabler than the cell's lowest H⁺ at the edge in one of them in DD-PBE0 and HISS, and in none in r²SCAN or HSE06. With no bar set, H⁻'s filled level there (at the 50 or so sites where it stood out from the valence band) was on average 27% shallower in HSE06 than a measured state that grows with H but may be OH's, and 3 to 6% deeper in HISS and DD-PBE0. Five of hydrogen's harmonic wavenumbers in crystalline ZnO and In₂O₃ were 5.3% from measured ones in r²SCAN (root mean square, with the stretches' anharmonicity taken out), which just misses our bar of 5%. HSE06's gap of amorphous InGaZnO₄ is 21% under measured ones, and DD-PBE0's and HISS's are 8 to 9% over.", "cell": {"atoms": "In48 Zn24 O96", "side_Å": 13.02, "film's_density_g/cm³": 6.48}, "site": "cell 4, site 144, an O that was chosen at random, apart from its cell's others", "cell's_gap_eV": {"r²SCAN": 0.88, "HSE06": 1.9, "DD-PBE0": 2.55, "HISS": 2.79, "HSE06, relaxed": 1.97}, "calculated_static_permittivity_in_the_correction": 14.2, "charges": [{"charge": "+1", "starting_structures": "61, of which 15 went to another place or bonding", "hydrogen_is": "a hydroxyl", "hydrogen": [{"nearest_O_Å": 1.018, "next_O_Å": 1.58, "between_those_O_Å": 2.59, "nearest_O's_metals": "In at 2.13 Å (5 O), Zn at 2.25 Å (4 O), In at 2.28 Å (6 O)", "Bader_charge_e": 0.62}], "from_the_chosen_site_Å": 3.19, "film's_change": {"furthest_move": "O by 0.61 Å", "move_over_0.5_Å": "1 O", "bonds_broken": "1 In–O"}, "atoms_within_3.5_Å_xyz": "H 0.00 0.00 0.00; O -0.44 0.74 -0.55; O 0.76 -1.24 0.63; In 1.54 -1.50 -1.35; In -2.21 1.20 0.53; Zn 0.36 -0.83 2.58; In 1.20 2.09 -1.39; O -1.70 0.08 2.24; Zn -1.11 0.20 -2.63; O 2.61 0.37 -1.39; In -0.62 -2.89 0.72; O 0.09 -1.29 -2.84; O 1.83 2.69 0.55", "H's_wavenumbers_cm⁻¹": [2667, 1287, 1063], "formation_energy_eV": {"r²SCAN": -1.32, "HSE06": -1.29, "DD-PBE0": -1.01, "HISS": -1.07, "HSE06, relaxed": -1.23}, "of_which_the_images'_correction_in_r²SCAN_eV": 0.09, "to_add_for_a_free_energy_eV": {"for its H, against 0.05 bar of H₂": {"100 °C": 0.43}}}, {"charge": "0", "searched_without": "any start from the hydroxyl beside trapped electrons, which with one electron may be a form too, and the lowest", "starting_structures": "2, of which 1 trapped their charge elsewhere in the film and 1 gave electrons to the conduction band", "no_form": "r²SCAN found none here, and the hybrids weren't tried."}, {"charge": "−1", "searched_as": "H⁻ on metal", "starting_structures": "45, of which 5 went to another place or bonding and 14 gave electrons to the conduction band", "hydrogen_is": "H on metal", "hydrogen": [{"nearest_O_Å": 2.722, "its_metals": "In at 1.84 Å (5 O), In at 1.96 Å (5 O)", "Bader_charge_e": -0.44}], "from_the_chosen_site_Å": 2.76, "film's_change": {"furthest_move": "O by 1.71 Å", "move_over_0.5_Å": "1 O", "bonds_broken": "1 In–O", "bonds_made": "1 In–O"}, "atoms_within_3.5_Å_xyz": "H 0.00 0.00 0.00; In 1.40 -1.12 0.45; In -0.79 1.24 -1.29; O -2.33 0.23 1.38; O 0.96 0.95 -2.42; O -0.77 2.67 0.32; O 0.13 -2.00 1.99; O -1.87 -0.45 -2.13; Zn -1.00 -2.12 -1.66; O 0.83 -2.44 -1.27; O 2.28 2.01 0.45; Zn -1.28 -0.72 2.70; O 2.89 -0.51 -1.14; O 2.40 -0.26 2.17; O -2.22 -2.52 -0.06; In -3.30 -0.59 -0.34; In 1.64 -1.20 -2.82", "H's_wavenumbers_cm⁻¹": [1544, 788, 588], "highest_filled_Kohn–Sham_level_with_over_8%_on_H,_where_near_or_over_the_valence_edge_eV": {"HSE06": -1.78, "HISS": -2.61, "HSE06, relaxed": -1.78}, "formation_energy_eV": {"r²SCAN": 0.77, "HSE06": 0.69, "DD-PBE0": 0.39, "HISS": 0.25, "HSE06, relaxed": 0.66}, "of_which_the_images'_correction_in_r²SCAN_eV": 0.1, "to_add_for_a_free_energy_eV": {"for its H, against 0.05 bar of H₂": {"100 °C": 0.29, "250 °C": 0.41}}}, {"charge": "−1", "searched_as": "a hydroxyl beside two trapped electrons", "starting_structures": "98, of which 77 gave electrons to the conduction band, 3 trapped their charge elsewhere in the film and 2 went to another place or bonding", "hydrogen_is": "a hydroxyl", "hydrogen": [{"nearest_O_Å": 0.972, "next_O_Å": 2.06, "between_those_O_Å": 2.7, "nearest_O's_metals": "In at 2.17 Å (6 O), In at 2.20 Å (6 O)", "Bader_charge_e": 0.58}], "trapped_electrons": {"of_the_highest_filled_level": "In with 4 O has 19% (and gains 0.56 e), Zn with 3 O has 4% (and gains 0.10 e)", "closest_of_those_metals": "In–Zn at 3.42 Å, against 3.23 in the perfect film"}, "from_the_chosen_site_Å": 2.44, "film's_change": {"furthest_move": "O by 2.14 Å", "move_over_0.5_Å": "2 O", "bonds_broken": "3 In–O and 1 Zn–O", "bonds_made": "2 In–O"}, "atoms_within_3.5_Å_xyz": "H 0.00 0.00 0.00; O -0.24 -0.80 -0.49; O -0.65 1.86 -0.58; In -0.79 0.38 -2.26; In 1.55 -2.02 -0.40; O 2.35 1.09 -0.40; Zn 1.09 2.51 -0.05; Zn -0.97 -1.65 1.96; In -2.20 1.40 1.03; O -0.30 -0.11 2.86; O 2.56 -1.16 1.31; O 0.30 -2.96 1.15; O 1.04 0.05 -3.25", "H's_wavenumbers_cm⁻¹": [3625, 892, 687], "trapped_electrons'_Kohn–Sham_level_eV": {"r²SCAN": 0.48, "HSE06": 0.25, "DD-PBE0": -0.29, "HISS": 0.13, "HSE06, relaxed": -0.18}, "formation_energy_eV": {"r²SCAN": 1.0, "HSE06": 0.97, "DD-PBE0": 0.73, "HISS": 0.95, "HSE06, relaxed": 0.88}, "of_which_the_images'_correction_in_r²SCAN_eV": 0.07, "to_add_for_a_free_energy_eV": {"for its H, against 0.05 bar of H₂": {"100 °C": 0.44}}, "relaxed_at_+1,_in_r²SCAN_at_the_lower_cutoff": {"over_the_form_given_at_+1_eV": 1.38, "film's_furthest_atom_from_its_first_place_Å": 2.03}}], "level_(+1/−1)_from_the_conduction_edge_eV": {"r²SCAN": 1.05, "HSE06": 0.99, "DD-PBE0": 0.7, "HISS": 0.66, "HSE06, relaxed": 0.94}, "that_level_with_each_form_at_−1_eV": {"searched as H⁻ on metal": {"r²SCAN": 1.05, "HSE06": 0.99, "DD-PBE0": 0.7, "HISS": 0.66, "HSE06, relaxed": 0.94}, "searched as a hydroxyl beside two trapped electrons": {"r²SCAN": 1.16, "HSE06": 1.13, "DD-PBE0": 0.87, "HISS": 1.01, "HSE06, relaxed": 1.05}}, "stable_charge_at_the_conduction_edge,_before_any_hop": {"r²SCAN": "+1", "HSE06": "+1", "DD-PBE0": "+1", "HISS": "+1", "HSE06, relaxed": "+1"}, "those_methods_agree_on_it": true, "notes": ["In the second form at −1, in r²SCAN, HSE06, DD-PBE0, HISS and relaxed HSE06, the highest filled level lies over the conduction edge or within 0.3 eV of it, so in a larger cell the band may take its electrons."], "note_on_the_runs": "A run of rough relaxations has up to four, with the time of all and the steps of the longest.", "run_times": ["rough r²SCAN relaxations of a search, in our DFT code, 58 runs (168 to 169 atoms): 55 to 2,628 s each on 4 vCPUs (AMD EPYC, Intel Xeon).", "relaxations with a learned potential, and not DFT, 2 runs (169 atoms): 6 to 9 s each on one shared H100.", "r²SCAN relaxation and single point, in our DFT code, 6 runs (168 to 169 atoms): 150 to 347 s each on 8 vCPUs (AMD EPYC).", "single points in HSE06, DD-PBE0, HISS, with the search for lower states, in our DFT code, 3 runs (168 to 169 atoms): 37 to 42 s each on one H200.", "HSE06 relaxation and single point, in our DFT code, 2 runs (169 atoms): 28 to 33 s each on one H100.", "r²SCAN force constants by finite differences, in our DFT code, 3 runs (169 atoms): 221 to 427 s each on 8 vCPUs (AMD EPYC).", "rough r²SCAN relaxations of a search, in our DFT code, 2 runs (169 atoms): 126 to 304 s each on 8 vCPUs (AMD EPYC).", "HSE06 relaxation and single point, in our DFT code, 2 runs (168 to 169 atoms): 23 to 29 s each on one H200.", "the molecule H₂ in each method, in our DFT code (2 atoms): 141 s on 8 vCPUs (AMD EPYC).", "single points in HSE06, DD-PBE0, HISS, with the search for lower states, in our DFT code (169 atoms): 46 s on one H100.", "single points in r²SCAN, HSE06, DD-PBE0, HISS, with the search for lower states, in our DFT code (168 atoms): 123 s on one H200.", "single points in HSE06, with the search for lower states, in our DFT code (168 atoms): 38 s on one H200."]}